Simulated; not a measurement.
{"formula": "HfIrSn", "space_group": "P-62m", "property": "Raman spectrum", "method": {"name": "harmonic modes at Γ, from force constants by perturbation theory in r²SCAN", "program": "The DFT code, with our own scripts for the modes and their symmetries", "known_error": "In our tests on 8 metals, half of 23 measured Raman lines were met within 2.1%, but three were 13 to 15% off."}, "notes": ["The lines' areas aren't calculated.", "The k-points can move a metal's low modes far: in our tests a denser mesh raised one by half in one metal, and made a large imaginary one real in another.", "The values leave out spin–orbit coupling.", "The remaining notes are on the crystal's structure and ground state.", "A real form can lie above another if it is made at high pressure or temperature. DFT can also misrank two forms, as r²SCAN puts rutile above anatase, and hcp Co above bcc."], "caution": "Some of these results are doubtful; see the notes after them.", "values": {"lines_allowed_by_symmetry": 10, "strongest_line_cm-1": null, "strongest_line_percent_of_area": null, "strongest_line_efficiency_1e-9_per_cm_per_sr": null, "total_efficiency_1e-9_per_cm_per_sr": null, "lines": [{"frequency_cm-1": 69, "symmetry": "E′", "kinetic_energy_and_motion": "Hf 72%, Ir 24%"}, {"frequency_cm-1": 90, "symmetry": "E″", "kinetic_energy_and_motion": "Hf 99%"}, {"frequency_cm-1": 103, "symmetry": "E′", "kinetic_energy_and_motion": "Ir 67%, Sn 29%"}, {"frequency_cm-1": 104, "symmetry": "A1′", "kinetic_energy_and_motion": "Hf 89%"}, {"frequency_cm-1": 128, "symmetry": "E′", "kinetic_energy_and_motion": "Ir 53%, Hf 46%"}, {"frequency_cm-1": 140, "symmetry": "E′", "kinetic_energy_and_motion": "Ir 60%, Hf 37%"}, {"frequency_cm-1": 150, "symmetry": "E″", "kinetic_energy_and_motion": "Sn 99%"}, {"frequency_cm-1": 190, "symmetry": "E′", "kinetic_energy_and_motion": "Sn 69%, Ir 26%"}, {"frequency_cm-1": 203, "symmetry": "E′", "kinetic_energy_and_motion": "Sn 70%, Ir 30%"}, {"frequency_cm-1": 203, "symmetry": "A1′", "kinetic_energy_and_motion": "Sn 89%"}], "optical_modes_by_where_symmetry_allows_them": {"Raman": "2A1′ + 2E″", "infrared": "3A2″", "Raman and infrared": "6E′", "neither Raman nor infrared": "A1″ + 2A2′"}}, "structure": {"cell": {"a": 7.302, "c": 3.697}, "sites": [["Hf", "3f", 0.3945, 0, 0], ["Ir", "1a", 0, 0, 0], ["Ir", "2d", "1/3", "2/3", 0.5], ["Sn", "3g", 0.7326, 0, 0.5]], "relaxed_in": "r²SCAN", "starting_structure": "a calculated one from the Materials Project"}, "ground_state": {"method": "r²SCAN", "program": "dft", "energy_above_hull_meV_per_atom": 43, "magnetic_order": "none"}, "notes_on_the_results": {"notes": ["In r²SCAN the crystal has no gap, so any laser would be in resonance.", "Its harmonic spectrum, by frozen waves, has a mode of 81i cm⁻¹ at A, so the crystal may distort at 0 K, and all of this is for the undistorted structure.", "The remaining notes are on the crystal's structure and ground state.", "The crystal lies 43 meV per atom above another structure of this formula, one from OQMD in space group F-43m."]}, "run_times": {"this_property": ["r²SCAN DFPT Γ-point phonons with their ground state (9 atoms, 637 k-points): 21 min on 16 vCPUs (AMD EPYC)."]}}